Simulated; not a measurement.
{"formula": "Cu3PSe2S2", "space_group": "Pmn2_1", "property": "point defect", "of": {"defect": "N on S's site"}, "method": {"name": "r²SCAN supercell at one k-point, searched from several starting structures in PBEsol, corrected for its size, and set against HSE06's band edges", "program": "VASP 6.6.1, with our DFT code for the band edges and the permittivity, and pydefect 0.10.1 for the correction", "known_error": "Twenty-four acceptors' levels were 0.26 eV from measured ones on average, and mostly too deep; formation energies were 0.5 eV off for Schottky and Frenkel pairs, nearly all in halides, and a like calculation of neutral oxygen vacancies was 0.8 eV off."}, "notes": ["Charges from +1 to −1 were calculated, in a supercell of 64 atoms whose images lie 11.6 Å apart. There, at one mean-value k-point, away from Γ, VASP relaxed eight defect structures with PBEsol, and then, with r²SCAN, the best at each charge that the defect held. A relaxation stops, often at its first step in the second functional, once it is predicted to gain under 4 meV more in the first or 8 meV in the second, and that gain is counted. One that runs out of steps may have up to 50 meV left. The size correction (after Kumagai and Oba) uses a static permittivity of 11.4 to 11.8 by axis.", "N₂ is taken as no richer than at 1000 K and 1 bar, and all else is at 0 K.", "Only the nearest neighbours are listed, so longer bonds may be left out.", "The remaining notes are on the crystal's structure and ground state.", "r²SCAN puts Cu's and Ag's filled d levels too high, so such a compound's gap is typically 0.6 to 1.1 eV too narrow, and can close."], "values": {"host_band_gap_eV": 1.57, "stable_charges": [0, -1], "transition_levels": [{"charges": "0/-1", "above_valence_band_eV": 0.06, "below_conduction_band_eV": 1.51, "kind": "shallow acceptor"}], "formation_energy_with_fermi_level_at_valence_band_top_eV": {"0": 2.19, "-1": 2.25}, "formation_energy_with_fermi_level_in_mid_gap_eV": 1.46, "growth_for_these_energies": {"favours_the_defect": "most", "chemical_potentials_from_elements_at_0_K_eV": {"N": -1.03, "S": -0.59}, "in_equilibrium_with": ["the phases into which the crystal would decompose, in its place", "N₂ gas at 1000 K and 1 bar", "solid Cu₃PS₄ from the Materials Project", "solid Cu₃PSe₃S from our own calculations", "solid CuP₂ from the Materials Project", "solid Cu₃Se₂ from the Materials Project"]}}, "structure": {"cell": {"a": 7.371, "b": 6.509, "c": 6.238}, "sites": [["Cu", "2a", 0, 0.1721, 0], ["Cu", "4b", 0.2476, 0.3406, 0.4621], ["P", "2a", 0, 0.8188, 0.492], ["Se", "2a", 0, 0.1435, 0.6127], ["Se", "2a", 0, 0.8241, 0.1311], ["S", "4b", 0.2348, 0.6623, 0.6016]], "relaxed_in": "r²SCAN", "starting_structure": "a calculated one from the Materials Project"}, "ground_state": {"method": "r²SCAN", "program": "our DFT code", "energy_above_hull_meV_per_atom": 19, "magnetic_order": "none"}, "notes_on_the_results": {"notes": ["Aligned by the mean electrostatic potential, HSE06's valence-band top lies 0.56 eV below r²SCAN's, and its conduction-band bottom 0.20 eV above r²SCAN's, whose gap is 0.81 eV with the supercell's settings. Unless it is said below, a deep level stays put while those edges move, so its depth changes by that edge's shift.", "The level (0/−1) is shallow: no deeper state of its hole was found by a search that began in PBEsol, and a hydrogen-like model with a calculated band mass of 0.61 free-electron masses binds it by roughly 0.061 eV.", "At a charge of −1, it has 1 P at 1.59 Å and 3 Cu at 1.97 to 2.02 Å, where S had 1 P at 2.12 Å and 3 Cu at 2.25 to 2.32 Å, and lies 0.3 Å off the site.", "These energies put the crystal 19 meV per atom above its competing phases of other formulas, which is within the functional's error, so it is taken as level with them, which narrows the chemical potentials' range or fixes them."]}, "run_times": {"this_property": ["Our DFT code, r²SCAN single point (16 atoms, 36 k-points): 16 s on 4 vCPUs (Intel Xeon Platinum 8488C).", "Our DFT code, HSE06 single point with band energies (16 atoms, 54 k-points, bands at 3 k-points): 4.8 min on 16 vCPUs (Intel Xeon).", "Our DFT code, r²SCAN single point with band energies (16 atoms, 64 k-points, bands at 4 k-points): 5 s on 16 vCPUs (AMD EPYC).", "Our DFT code, r²SCAN DFPT Γ-point phonons, permittivity and Born charges with their ground state (16 atoms, 96 k-points, 504-point k-mesh for the density and further k-points of its own for the field's response): 4.5 min on 16 vCPUs (AMD EPYC).", "pydefect, finite-size charge corrections, 7 runs: 2 to 3 s each on 4 vCPUs, summing to 16 s.", "Its runs, timed or not, include those on the perfect crystal, and any on an element, but not those behind its hull of competing phases."]}}